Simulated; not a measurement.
{"material": "amorphous SiO₂/largely crystalline HfO₂ with an oxide layer of 75% Li and 25% Pb", "family": "dipole layers between amorphous silica and largely crystalline hafnia", "design": {"dopant": "Li", "codopant": "Pb", "share": 25}, "added_cations_1e14_per_cm2": {"Li": 5.44, "Pb": 1.81}, "method": "Learned potentials made this structure. NEP89 quenched the two films, and PET-MAD relaxed them, and then, with every mass set to 25 u, melted the middle of the stack at 5000 K, held it at 3200 K for 4.5 ps, cooled it to 1400 K in 9 ps and then to 100 K, and relaxed it. r²SCAN at 500 eV (PAW, Γ point, dipole correction) then relaxed it for up to 12 steps, towards 0.12 eV/Å. Atoms tagged 0 stayed where the potentials put them, and those tagged 2 moved as one body. The undoped stacks' and crystalline oxides' values were calculated beforehand in the DFT code, with the same PAW files. A threshold shift is the vacuum step of a blank, which is the same stack with a layer of HfO₂, less this stack's.", "check_against_measurements": "This method missed its check: for six elements, differences between mean shifts were 0.32 V off, where 0.25 was allowed and predicting no change gives 0.44. That supports a large change's direction, and not its size. The other quantities are unchecked. No measured shift was compared for Li. No measured shift was compared for Pb.", "limits": "There is no silicon channel, gate metal or fixed charge, and the layer was put at the interface by hand. The potentials have no explicit long-range electrostatics. PET-MAD's energies favour large dipoles more than r²SCAN's do, so it probably exaggerates differences between layers. The slab's free faces can set its gap. The melt's height is fixed by an assumed volume for each oxide, which the added thickness mostly repeats.", "note": "This is one small glass. Its step scatters from glass to glass by 0.6 to 1.2 V, depending on the layer, so only the mean of many is a prediction. A state's shares are as the DFT code divides it among the atoms, and another division would give other shares.", "zero_of_the_shifts": "The blank only adds HfO₂ to HfO₂, which should shift nothing, yet its vacuum step lies 0.26 ± 0.05 V from that of the stack with no layer, for an unknown cause. So the zero of these shifts is unsure by about that much, and those from the blank were mostly more negative than the measured ones.", "threshold_shift_of_all_cells_V": {"mean": -0.996, "standard_error": 0.079, "cells": 126, "mean_from_the_stack_with_no_layer": -0.726}, "r2SCAN": {"vacuum_step_hafnia_less_silica_eV": -0.138, "slab_gap_eV": 4.329, "highest_filled_state_shares": {"Si": 0.01, "O": 0.88, "Hf": 0.05, "Li": 0.0, "Pb": 0.06}, "lowest_empty_state_shares": {"Si": 0.02, "O": 0.41, "Hf": 0.17, "Li": 0.02, "Pb": 0.39}, "threshold_shift_V": -1.342, "largest_force_left_eV_per_angstrom": 0.233, "dopants": {"Li": {"effective_coordination_number": 2.84, "oxygen_bond_angstrom": 1.943, "share_of_its_oxygens_on_Si": 0.56, "share_of_its_oxygens_on_Hf": 0.44}, "Pb": {"effective_coordination_number": 3.88, "oxygen_bond_angstrom": 2.427, "share_of_its_oxygens_on_Si": 0.62, "share_of_its_oxygens_on_Hf": 0.62}}, "Si_O_Si_bridges": 43, "oxygens_on_one_Si": 10, "O_O_bonds": 0}, "structure_from_the_learned_potentials": {"cell_angstrom": [10.5, 10.5, 28.0], "elements": "Si O Si O O O O O O Si O O Si O O O Si O O O Si O O O Si O O O O O Si O Si Si Si Si Si Si O O O O O Si Si O O O Si O O Si O Si Si O O Si O Si O O O O Si O O O O O Si O O Hf O O O O O O O O Hf Hf O Hf O O Hf O O O O O O O O O Hf Hf Hf Hf Hf Hf Hf O Hf O O O O O Hf Hf Hf Hf O O O Hf O O O Hf O O O Hf O O O O O Hf Hf O O O O Hf O Hf O O O Li O Pb Li O O Li O Pb Li Li Li", "tags": "0010100110000100011111110000010100001110001101101101011001100100011011102112212211121121212121122212121112211112112122112222112222121221121212211111111111111", "positions_angstrom": [[4.132, 8.754, 5.944], [2.688, 8.373, 5.242], [2.332, 9.93, 13.859], [7.721, 10.191, 6.305], [8.64, 8.809, 11.989], [3.812, 10.216, 6.552], [1.936, 1.716, 6.062], [4.058, 2.754, 10.253], [3.192, 9.287, 12.589], [5.612, 3.394, 6.656], [0.353, 2.418, 8.152], [10.269, 0.332, 6.658], [8.254, 7.881, 8.479], [9.049, 2.922, 10.311], [8.756, 3.938, 7.914], [3.432, 5.638, 8.362], [9.342, 2.672, 8.745], [2.034, 1.215, 10.882], [2.609, 4.935, 11.803], [7.772, 2.064, 12.74], [3.075, 7.953, 11.709], [5.024, 5.069, 10.508], [7.268, 0.608, 10.544], [1.349, 6.084, 9.797], [0.407, 1.832, 6.614], [3.043, 1.366, 8.331], [9.001, 9.326, 8.462], [4.945, 4.82, 6.232], [0.233, 7.231, 5.563], [1.607, 7.33, 12.069], [9.237, 6.753, 6.002], [3.171, 7.946, 10.049], [8.638, 3.799, 6.287], [2.546, 6.866, 8.987], [3.883, 5.871, 6.807], [1.753, 7.31, 6.089], [1.29, 5.85, 11.417], [6.528, 1.391, 13.589], [4.537, 0.219, 10.301], [9.83, 2.774, 5.786], [2.514, 5.866, 5.912], [5.71, 3.415, 8.26], [0.697, 2.626, 12.88], [0.787, 1.271, 11.988], [7.04, 8.724, 6.086], [4.887, 4.621, 13.176], [9.858, 0.825, 11.392], [8.46, 1.379, 8.267], [5.363, 3.614, 9.861], [6.643, 3.111, 10.714], [4.424, 7.41, 6.832], [7.516, 7.834, 11.418], [5.634, 8.903, 5.282], [4.218, 5.34, 11.929], [7.853, 2.059, 11.094], [9.16, 6.843, 7.625], [8.917, 5.226, 5.574], [3.367, 1.335, 9.943], [8.057, 7.264, 9.932], [3.354, 1.25, 6.763], [6.888, 8.104, 7.607], [10.354, 5.416, 11.96], [7.098, 3.296, 5.99], [4.581, 2.198, 6.251], [8.854, 0.055, 7.417], [3.261, 0.595, 14.467], [6.185, 8.725, 10.99], [1.863, 7.658, 7.709], [7.435, 6.475, 12.268], [4.24, 6.95, 12.203], [5.898, 10.314, 11.099], [8.114, 7.74, 5.339], [9.2, 1.533, 22.704], [7.959, 1.58, 16.639], [10.299, 4.906, 18.247], [6.391, 1.531, 22.754], [9.201, 5.036, 22.702], [8.273, 8.492, 19.106], [1.461, 3.282, 20.942], [3.956, 8.532, 22.705], [5.08, 4.764, 18.518], [9.543, 2.143, 15.658], [1.787, 8.776, 17.062], [10.495, 10.28, 22.331], [5.857, 0.245, 12.65], [4.863, 0.54, 15.772], [3.951, 1.538, 22.7], [2.334, 3.682, 16.933], [7.828, 1.533, 21.231], [5.924, 0.209, 17.653], [3.992, 6.781, 20.745], [0.339, 7.358, 17.539], [9.207, 8.534, 22.704], [7.212, 3.408, 16.692], [7.866, 5.125, 19.114], [3.948, 5.036, 22.706], [6.39, 5.031, 22.755], [3.986, 3.289, 20.745], [10.093, 3.511, 14.361], [5.245, 6.782, 22.331], [6.747, 5.126, 17.473], [2.58, 5.033, 21.229], [1.343, 5.372, 17.13], [9.285, 6.623, 18.598], [4.094, 6.709, 18.538], [6.711, 3.283, 20.941], [10.498, 6.782, 22.326], [5.315, 2.196, 14.226], [8.329, 9.939, 16.925], [4.504, 2.265, 16.8], [8.575, 1.53, 18.653], [9.237, 3.281, 20.747], [3.644, 3.246, 18.335], [4.251, 10.199, 18.714], [7.828, 5.033, 21.23], [6.682, 8.588, 17.192], [9.24, 10.281, 20.747], [1.141, 5.033, 22.752], [8.542, 4.577, 13.937], [9.359, 10.178, 18.62], [1.141, 1.531, 22.758], [6.397, 8.534, 22.756], [6.714, 10.281, 20.939], [5.24, 3.283, 22.329], [2.852, 6.882, 16.891], [5.376, 8.416, 18.762], [6.716, 6.784, 20.944], [5.248, 10.281, 22.329], [1.464, 10.283, 20.942], [3.991, 10.279, 20.748], [7.986, 6.804, 17.057], [9.241, 6.784, 20.744], [3.391, 10.074, 16.938], [2.583, 8.534, 21.231], [2.577, 1.533, 21.232], [5.56, 9.051, 15.639], [2.632, 5.186, 19.028], [1.467, 6.784, 20.937], [0.58, 4.967, 15.263], [10.491, 3.281, 22.331], [3.117, 1.459, 19.135], [7.833, 8.533, 21.232], [1.148, 8.531, 22.754], [0.616, 10.137, 17.87], [1.836, 8.899, 15.005], [6.78, 4.899, 13.239], [1.012, 0.056, 13.11], [3.407, 3.274, 14.462], [8.677, 5.312, 11.043], [2.821, 8.535, 19.014], [5.491, 6.685, 16.933], [9.634, 10.026, 12.872], [7.044, 0.742, 14.985], [9.396, 6.656, 13.74], [9.348, 3.424, 18.911], [9.013, 9.987, 10.507], [4.405, 7.502, 15.579]]}, "structure_after_r2SCAN": {"cell_angstrom": [10.5, 10.5, 28.0], "elements": "Si O Si O O O O O O Si O O Si O O O Si O O O Si O O O Si O O O O O Si O Si Si Si Si Si Si O O O O O Si Si O O O Si O O Si O Si Si O O Si O Si O O O O Si O O O O O Si O O Hf O O O O O O O O Hf Hf O Hf O O Hf O O O O O O O O O Hf Hf Hf Hf Hf Hf Hf O Hf O O O O O Hf Hf Hf Hf O O O Hf O O O Hf O O O Hf O O O O O Hf Hf O O O O Hf O Hf O O O Li O Pb Li O O Li O Pb Li Li Li", "tags": "0010100110000100011111110000010100001110001101101101011001100100011011102112212211121121212121122212121112211112112122112222112222121221121212211111111111111", "positions_angstrom": [[4.132, 8.754, 5.944], [2.688, 8.373, 5.242], [2.604, 9.87, 13.721], [7.721, 10.191, 6.305], [8.804, 8.798, 12.016], [3.812, 10.216, 6.552], [1.936, 1.716, 6.062], [4.107, 2.73, 10.264], [3.397, 9.334, 12.364], [5.612, 3.394, 6.656], [0.353, 2.418, 8.152], [10.269, 0.332, 6.658], [8.254, 7.881, 8.479], [9.143, 2.908, 10.31], [8.756, 3.938, 7.914], [3.432, 5.638, 8.362], [9.342, 2.672, 8.745], [2.227, 1.036, 10.832], [2.758, 4.942, 11.788], [7.978, 2.229, 12.634], [3.221, 7.931, 11.637], [5.109, 5.07, 10.467], [7.438, 0.584, 10.524], [1.373, 6.099, 9.847], [0.407, 1.832, 6.614], [3.043, 1.366, 8.331], [9.001, 9.326, 8.462], [4.945, 4.82, 6.232], [0.233, 7.231, 5.563], [1.767, 7.326, 12.068], [9.237, 6.753, 6.002], [3.276, 7.915, 9.986], [8.638, 3.799, 6.287], [2.546, 6.866, 8.987], [3.883, 5.871, 6.807], [1.753, 7.31, 6.089], [1.41, 5.834, 11.475], [6.787, 1.504, 13.488], [4.741, 0.214, 10.112], [9.83, 2.774, 5.786], [2.514, 5.866, 5.912], [5.71, 3.415, 8.26], [0.862, 2.617, 12.585], [0.97, 1.17, 11.886], [7.04, 8.724, 6.086], [5.075, 4.617, 13.132], [10.08, 0.685, 11.299], [8.46, 1.379, 8.267], [5.388, 3.607, 9.844], [6.681, 3.059, 10.624], [4.424, 7.41, 6.832], [7.642, 7.856, 11.494], [5.634, 8.903, 5.282], [4.362, 5.341, 11.917], [7.911, 2.085, 11.009], [9.16, 6.843, 7.625], [8.917, 5.226, 5.574], [3.502, 1.282, 9.894], [8.089, 7.303, 9.952], [3.354, 1.25, 6.763], [6.888, 8.104, 7.607], [10.515, 5.345, 12.093], [7.098, 3.296, 5.99], [4.581, 2.198, 6.251], [8.854, 0.055, 7.417], [3.656, 0.418, 14.357], [6.304, 8.773, 11.125], [1.863, 7.658, 7.709], [7.593, 6.476, 12.315], [4.389, 6.95, 12.174], [6.026, 10.36, 11.049], [8.114, 7.74, 5.339], [9.856, 1.107, 22.24], [8.478, 1.123, 16.294], [11.002, 4.47, 17.87], [7.047, 1.104, 22.29], [9.857, 4.609, 22.237], [8.908, 8.055, 18.622], [2.117, 2.856, 20.478], [4.612, 8.105, 22.241], [5.748, 4.39, 18.041], [9.947, 1.923, 15.229], [2.409, 8.357, 16.743], [11.151, 9.854, 21.866], [5.882, 0.545, 12.505], [5.424, 0.092, 15.391], [4.607, 1.112, 22.236], [3.267, 3.373, 16.369], [8.484, 1.106, 20.767], [6.737, -0.32, 17.196], [4.648, 6.355, 20.281], [1.011, 6.899, 17.129], [9.863, 8.107, 22.24], [7.636, 2.878, 16.416], [8.502, 4.72, 18.604], [4.604, 4.609, 22.241], [7.046, 4.605, 22.291], [4.642, 2.862, 20.281], [10.3, 3.466, 14.081], [5.901, 6.356, 21.867], [7.402, 4.718, 16.943], [3.236, 4.607, 20.765], [2.051, 4.973, 16.766], [9.935, 6.178, 18.153], [4.785, 6.362, 18.085], [7.367, 2.856, 20.477], [11.154, 6.356, 21.862], [5.687, 2.219, 14.375], [9.064, 9.522, 16.396], [5.19, 1.412, 16.92], [9.18, 1.086, 18.254], [9.893, 2.855, 20.283], [4.329, 2.849, 18.008], [4.93, 9.965, 18.248], [8.484, 4.606, 20.766], [7.333, 8.19, 16.745], [9.896, 9.854, 20.283], [1.797, 4.606, 22.288], [8.67, 4.625, 14.203], [9.992, 9.749, 18.166], [1.797, 1.105, 22.294], [7.053, 8.107, 22.292], [7.37, 9.855, 20.474], [5.896, 2.856, 21.864], [3.516, 6.494, 16.461], [5.999, 8.054, 18.301], [7.372, 6.357, 20.48], [5.904, 9.854, 21.865], [2.12, 9.856, 20.478], [4.647, 9.853, 20.284], [8.707, 6.398, 16.546], [9.897, 6.357, 20.28], [4.118, 9.48, 16.519], [3.239, 8.107, 20.767], [3.233, 1.106, 20.767], [6.234, 8.668, 15.136], [3.278, 4.748, 18.579], [2.123, 6.358, 20.472], [1.106, 4.604, 14.983], [11.147, 2.855, 21.867], [3.571, 1.07, 18.739], [8.488, 8.106, 20.768], [1.804, 8.104, 22.29], [1.297, 9.734, 17.581], [2.191, 8.704, 14.744], [6.959, 4.931, 13.284], [1.259, 0.086, 13.124], [3.539, 2.954, 14.057], [8.877, 5.475, 11.106], [3.465, 8.119, 18.608], [6.175, 6.323, 16.465], [9.799, 10.008, 12.951], [7.462, 0.508, 14.571], [9.523, 6.676, 13.965], [10.014, 2.977, 18.455], [9.168, 9.906, 10.509], [5.074, 7.096, 15.095]]}, "run_times": ["melt and quench of 2 cells with the learned potential PET-MAD, 64 runs (157 atoms): 3,296 to 5,521 s each on 4 vCPUs (AMD EPYC, Intel Xeon).", "r²SCAN relaxation, 126 runs (157 atoms): 100 to 691 s each on 16 vCPUs (AMD EPYC, Intel Xeon).", "HSE06 single point, 4 runs (157 atoms): 333 to 671 s each on 16 vCPUs (AMD EPYC, Intel Xeon)."]}